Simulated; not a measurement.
{"formula": "BeTe", "space_group": "F-43m", "property": "relaxed structure and ground state", "method": {"name": "PBE+D3", "program": "dft", "in_general": "The crystal is relaxed with density functional theory in a plane-wave PAW code, using PBE+D3, with spin. That is PBE, a GGA functional, with the D3(BJ) correction for dispersion forces. DFT starts from a learned potential's guess (PET-MAD or PET-OMat) where that lies near the starting structure, and from the starting structure too where the guess goes far. A few collinear magnetic orders are tried wherever a moment survives, and the relaxation keeps the starting symmetry unless such an order lowers it. All this is at 0 K, for perfectly ordered crystals, without zero-point energy, spin–orbit coupling or a Hubbard U.", "caveats": ["Spin–orbit coupling, which is left out, may narrow this gap. In our tests on 257 tellurides, pooled over methods from PBE and r²SCAN to hybrids and G₀W₀, it took 0.2 eV off the gap in the median, and up to 0.6."]}, "values": {"volume_Å3_per_atom": 21.75, "density_g_per_cm3": 5.22, "formation_energy_eV_per_atom": -0.299, "band_gap_eV": 1.92, "least_direct_gap_eV": 3.61, "magnetic_order": "none"}, "structure": {"cell": {"a": 5.582}, "sites": [["Be", "4a", 0, 0, 0], ["Te", "4c", 0.25, 0.25, 0.25]], "relaxed_in": "PBE+D3", "starting_structure": "a calculated one from the Materials Project", "before_relaxation": {"space_group": "F-43m", "cell": {"a": 5.663}, "sites": [["Be", "4a", 0, 0, 0], ["Te", "4c", 0.25, 0.25, 0.25]]}}, "notes_on_the_results": {"notes": ["Relaxed BeTe: space group F-43m, 2 atoms in the primitive cell, 21.75 Å³ per atom, 5.22 g/cm³", "Neighbours: Be has 4 Te at 2.42 Å [BeTe₄ tetrahedron]. Te has 4 Be at 2.42 Å. The shortest Be–Be distance is 3.95 Å.", "Formation energy: −0.299 eV per atom, from hcp Be (space group P6_3/mmc) and trigonal Te (space group P3_121).", "Magnetism: no moments survive from a start with parallel spins.", "Band gap (PBE+D3): 1.92 eV, indirect, from Γ to X. The least direct gap is 3.61 eV, at Γ. Spin–orbit coupling, which is left out, may narrow this gap. In our tests on 257 tellurides, pooled over methods from PBE and r²SCAN to hybrids and G₀W₀, it took 0.2 eV off the gap in the median, and up to 0.6."]}, "run_times": {"this_calculation": ["PBE+D3 single point, 2 runs (2 atoms): 1 s (1,024 k-points) and 4 s (6×6×6 k-mesh, spin-polarised) on 4 vCPUs (Intel Xeon).", "PBE+D3 relaxation (2 atoms, 6×6×6 k-mesh, 5 steps): 2 s on 4 vCPUs (Intel Xeon).", "PBE+D3 single point with band energies, 2 runs (2 atoms, 6×6×6 k-mesh): 1 s (bands at 11 k-points) and 4 s (bands at 68 k-points) on 4 vCPUs (Intel Xeon).", "s-dftd3, D3 dispersion energies at several volumes (2 atoms): 1 s on 4 vCPUs (AMD EPYC).", "Together these used 52 vCPU-seconds."]}}